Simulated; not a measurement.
{"formula": "Na3La2YSe6", "space_group": "C2/m", "property": "effective masses", "method": {"name": "r²SCAN+rVV10 without spin–orbit coupling or phonons, as the bare bands' conductivity masses, averaged over each edge's carriers at 300 K", "program": "The DFT code and BoltzTraP2 26.3.1", "known_error": "In our tests against HSE06 with spin–orbit coupling, r²SCAN's mean masses were 8% off for the electrons of 12 semiconductors and 13% off for the holes of nine, which were mostly too light."}, "notes": ["A carrier's mass is the harmonic mean over directions.", "The distance to the next band is the least at one k-point, among the states within 0.1 eV of the edge.", "Coordinates of k are in the reciprocal axes of the conventional cell.", "The remaining notes are on the crystal's structure and ground state.", "The gap in r²SCAN+rVV10 is typically 20 to 30% too narrow, by our tests."], "structure": {"cell": {"a": 18.441, "b": 4.269, "c": 8.456, "beta": 102.3}, "sites": [["Na", "2a", 0, 0, 0], ["Na", "4i", 0.3337, 0, 0.6672], ["La", "4i", 0.3352, 0, 0.171], ["Y", "2c", 0, 0, 0.5], ["Se", "4i", 0.16, 0, 0.5798], ["Se", "4i", 0.168, 0, 0.0796], ["Se", "4i", 0.5004, 0, 0.2673]], "relaxed_in": "r²SCAN+rVV10", "starting_structure": "a calculated one from the Alexandria database"}, "values": {"electron_mass_mₑ": 0.59, "electron_masses_by_direction_mₑ": {"along b": 0.51, "normal to the ab plane": 0.56, "along a": 0.73}, "electron_density_of_states_mass_mₑ": 1.1, "effective_density_of_conduction_states_at_300_K_per_cm3": 2.9e+19, "conduction_bottom_at": "zone-boundary point k = (1, 0, 0)", "distance_to_the_next_conduction_band_eV": 0.35, "hole_mass_mₑ": 1.4, "hole_masses_by_direction_mₑ": {"at 18° from [10−1]": 0.8, "at 23° from [101]": 2.0, "along b": 2.1}, "hole_density_of_states_mass_mₑ": 3.8, "effective_density_of_valence_states_at_300_K_per_cm3": 1.9e+20, "valence_top_at": "near k = (0.09, 0.13, 0.01)", "distance_to_the_next_valence_band_eV": 0.0}, "ground_state": {"method": "r²SCAN+rVV10", "program": "dft", "energy_above_hull_meV_per_atom": 8, "magnetic_order": "none"}, "run_times": {"this_property": ["r²SCAN+rVV10 single point with band energies, 5 runs (12 atoms, 36 k-points): from 8 s (bands at 58 k-points) to 23 s (bands at 320 k-points) on 16 vCPUs, summing to 92 s.", "r²SCAN+rVV10 single point with band energies (12 atoms, 36 k-points, bands at 1 k-point): 15 s on 4 vCPUs (Intel Xeon).", "BoltzTraP2, band interpolation and Boltzmann transport (12 atoms, 7 bands, 556 irreducible k-points): 7 s on 4 vCPUs (AMD EPYC).", "Together these used 26 vCPU-minutes."]}}